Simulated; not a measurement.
{"formula": "Sc4Co2Ag", "space_group": "R-3m", "property": "electric field gradients and quadrupole couplings", "method": {"name": "r²SCAN", "program": "dft", "known_error": "In our tests on 74 crystals, none a known magnet or with a U, 83 quadrupole couplings lay typically 10% from the measured ones, but small ones can be far off, and in four salts with nearly degenerate d orbitals Fe's Mössbauer splittings were mostly 1.6 to 3 times too large."}, "notes": ["The gradients are for atoms at rest. Vzz is the tensor's principal value of largest size. A coupling is the size of eQVzz/h, for the isotope's tabulated quadrupole moment Q (Stone, IAEA, INDC(NDS)-0833, 2021). A site's number counts its element's sites in the structure's order.", "The gradients are those of the magnetic state, whose order, uneven filling of the orbitals or slight distortion can give a site a gradient or an asymmetry that the structure's symmetry forbids. Where it makes a site's atoms differ, the largest is given. An NQR line leaves out the hyperfine field of that order, which would split it.", "The remaining notes are on the crystal's structure and ground state.", "r²SCAN puts the magnetic metals Cr, Fe and Co too low in energy beside many of their compounds, so one that has been made can seem unstable, most of all where that element is among its competing phases.", "r²SCAN can give a metal moments that are too large, or that the real one lacks, and can choose the wrong order."], "caution": "Some of these results are doubtful; see the notes after them.", "values": {"sites": {"Sc1": {"Vzz_1e21_V_per_m2": -2.89, "asymmetry": 0.08, "Vzz_axis": "along c (along its bonds to Ag and Co)", "isotope": "45Sc", "quadrupole_coupling_size_MHz": 15.4, "highest_NQR_line_MHz": 3.29}, "Sc2": {"Vzz_1e21_V_per_m2": 2.26, "asymmetry": 0.07, "Vzz_axis": "along c (towards a neighbouring Co)", "isotope": "45Sc", "quadrupole_coupling_size_MHz": 12.0, "highest_NQR_line_MHz": 2.57}, "Co": {"Vzz_1e21_V_per_m2": 1.25, "asymmetry": 0.08, "isotope": "59Co", "quadrupole_coupling_size_MHz": 12.7, "highest_NQR_line_MHz": 2.71}, "Ag": {"Vzz_1e21_V_per_m2": -0.49, "asymmetry": 0.34}}}, "structure": {"cell": {"a": 4.543, "c": 21.599}, "sites": [["Sc", "6c", 0, 0, 0.1322], ["Sc", "6c", 0, 0, 0.3846], ["Co", "6c", 0, 0, 0.2538], ["Ag", "3a", 0, 0, 0]], "relaxed_in": "r²SCAN", "starting_structure": "a guess, made by putting other elements into a known structure and scaling its cell"}, "ground_state": {"method": "r²SCAN", "program": "dft", "energy_above_hull_meV_per_atom": 148, "magnetic_order": "antiferromagnetic"}, "notes_on_the_results": {"notes": ["At Co and Ag, a coarser mesh of k-points may change the gradient by up to a quarter, or by 0.04 × 10²¹ V/m² where it is small.", "The remaining notes are on the crystal's structure and ground state.", "In its magnetic order, a distortion strains the crystal by up to 0.3% and shifts atoms by up to 0.01 Å, which is averaged out in the structure that is given."]}, "run_times": {"this_property": ["r²SCAN single point with electric field gradients, 4 runs (14 atoms, spin-polarised): from 51 s (432 k-points) to 2.2 min (784 k-points) on 16 vCPUs (AMD EPYC), summing to 6.4 min."]}}